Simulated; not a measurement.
{"formula": "Sc3Te4", "space_group": "Cmmm", "property": "orbital make-up of the electronic states", "method": {"name": "r²SCAN+rVV10, with Löwdin's projections of the states", "program": "our DFT code", "known_error": "In our tests on 61 crystals, our DFT code and VASP agreed within 0.05 eV on a centre and 1 point on a share nine times in ten, but another choice of orbitals often changes a share by 10 to 60% of itself, and typically moves a centre by 0.1 eV, or by 0.3 for an early metal's d and 0.7 for a metal's p."}, "notes": ["Our DFT code projects the states on free atoms' orbitals, made orthogonal by Löwdin's method, and our own script averages over energy, so counts and shares are approximate.", "A shell's centre is the mean energy of the middle 80% of its filled states, over all its element's atoms, and its marks are the means around their 10% and 90% points. Its count includes its share of the bonds, so a formally empty shell has one too.", "Energies are from the Fermi level, and states are counted down to −17 eV. A shell may have gaps between its marks, so its centre is a mean and needn't be a level. Weight in a distant band can pull a mark far out, and the centre too.", "Densities of states are of both spins, and are converged to about 5%, except beside narrow peaks and in dips. Those at the Fermi level are averaged over about 0.1 eV, so beside a steep edge they take in its tail.", "The rest of the states lies in shells that aren't named, such as most elements' outer s, or in no orbital, as between the atoms. Most metals' empty p shells aren't projected on, so their neighbours' counts and shares take in part of that weight.", "The d shell of Sc is wide enough to take in part of the neighbours' states, so its weight in the filled states and at the Fermi level can be too high.", "These states are calculated without spin–orbit coupling, which would split Te 5p."], "structure": {"cell": {"a": 8.321, "b": 11.494, "c": 4.108}, "sites": [["Sc", "2a", 0, 0, 0], ["Sc", "4f", 0.25, 0.25, 0.5], ["Te", "4h", 0.251, 0, 0.5], ["Te", "4i", 0, 0.257, 0]], "relaxed_in": "r²SCAN+rVV10", "starting_structure": "a calculated one from the Alexandria database"}, "values": {"filled_shells": {"Sc 3d": {"electrons_per_atom": 1.8, "centre_eV": -3.09, "lower_mark_eV": null, "upper_mark_eV": -0.5}, "Te 5s": {"electrons_per_atom": 1.7, "centre_eV": -11.95, "lower_mark_eV": -12.6, "upper_mark_eV": -10.8}, "Te 5p": {"electrons_per_atom": 4.6, "centre_eV": -3.56, "lower_mark_eV": -5.2, "upper_mark_eV": -2.0}}, "states_at_the_fermi_level_per_eV_per_atom": 0.34, "mean_states_per_eV_per_atom_in_ranges_from_the_fermi_level": {"−1.5 to 0 eV": 0.14, "−0.3 to 0 eV": 0.27, "0 to 0.3 eV": 0.47, "0 to 1.5 eV": 1.28}, "shares_at_the_fermi_level_percent": {"Sc 3d": 86, "Te 5p": 8, "the rest": 6}, "states_at_the_fermi_level_per_eV_per_atom_of_its_element": {"Sc 3d": 0.68, "Te 5s": 0.002, "Te 5p": 0.047}}, "ground_state": {"method": "r²SCAN+rVV10", "program": "our DFT code", "energy_above_hull_meV_per_atom": 19, "magnetic_order": "none"}, "notes_on_the_results": {"notes": ["Part of Sc 3d lies far down, among the s bands, which pull its lower mark down to −7.6 eV, so that isn't given as a value.", "Within 1.5 eV of the Fermi level the density of states, per eV and atom and averaged over about 0.1 eV, is highest (2.63) at +1.30 eV. Within 1.5 eV of the Fermi level it is lowest (0.020) at −0.90 eV.", "The remaining notes are on the crystal's structure and ground state.", "The crystal lies 19 meV per atom above another structure of this formula, one built by analogy with a form of Y₃Te₄, in space group Pbam."]}, "run_times": {"this_property": ["Our DFT code, r²SCAN+rVV10 single point with density of states (7 atoms, 324 k-points, 1,600-point k-mesh for the density of states): 24 s on 16 vCPUs (AMD EPYC)."]}}